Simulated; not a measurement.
{"title": "GeH₃(g) + H* → GeH₄(g), at a surface Ge atom on H-covered Ge(111)", "sort": "abstraction by a radical", "process": "epitaxy on Ge from the vapour, or its doping, pretreatment or contamination", "equation": "GeH₃(g) + H* → GeH₄(g)", "surface": "H-covered Ge(111): unreconstructed. Each dangling bond bears H. The site is a surface Ge atom. In the equation, * marks a group on the surface.", "molecules": ["the germyl radical"], "series": [{"series": "abstraction by a radical, as the reaction changes (crystal: Ge; face: (111); cover of the other sites: H; at a surface Ge atom)", "what_changes": "the reaction", "here": "GeH₃(g) + H* → GeH₄(g)"}, {"series": "abstraction by a radical, as the crystal changes (reaction: GeH₃(g) + H* → GeH₄(g); face: (111); cover of the other sites: H)", "what_changes": "the crystal", "here": "Ge, at a surface Ge atom"}, {"series": "abstraction by a radical, as the face changes (reaction: GeH₃(g) + H* → GeH₄(g); crystal: Ge; cover of the other sites: H; at a surface Ge atom)", "what_changes": "the face", "here": "(111)"}], "method": {"slab": "The slab has 8 atomic layers, and was built at the bulk's r²SCAN+rVV10 lattice constants. Its lowest two layers are held, as is the underside's ending of H. The top's reconstruction and cover were chosen, and weren't tested against others. For this record DFT relaxed all but the 27 held atoms of the slab's 90 (Ge₇₂H₁₈), in a periodic cell of 12.00 by 12.00 Å at 120° (1.25 nm²) that is 30 Å high.", "dft": "Plane-wave PAW DFT in our DFT code, with a cutoff of 510 eV (around which the plane waves fade out), a 2×2 mesh of k-points shifted from Γ by 0.5 and 0.5 of a step, Gaussian smearing of 0.02 eV and a dipole correction. Each gas is one molecule in a box, at the same cutoff. Structures were converged on r²SCAN+rVV10's own forces, to 0.03 eV/Å unless a doubt says otherwise, by our optimiser, in which a learned potential only chooses the next point. Each energy is then a single point with a search for lower electronic states, magnetic ones included. The values in HSE06-D3(BJ), rev-vdW-DF2 and RPBE are such single points on r²SCAN+rVV10's structures, and not those methods' own minima or saddles. RPBE has no dispersion term, so can put a state that dispersion binds, as it does a large adsorbed molecule, far too high.", "search": "Paths were searched with the potential PET-MAD (PET-MAD-S 1.6, learned from r²SCAN without spin), with D3(BJ) added. From 1 choice of reacting atoms it relaxed 80 poses with the bonds half made, tried to climb from 8 of them to saddles, and drove the bonds from 10 other starts, and found 10 paths, repeats included. One of the lowest paths was then tried in DFT. Each saddle has a negative curvature in DFT, and was followed down on both sides. A lower path, or another reaction altogether, may exist. Any barrier between the gas and the path's start wasn't searched for in DFT.", "clusters": "A value “on a cluster” is the slab's in HSE06-D3(BJ), plus the named method's less HSE06-D3(BJ)'s on H13Ge5, which is cut from each structure around the reacting atoms, with H on its 9 cut bonds. A gas is its own cluster. Those runs are our DFT code's, all-electron and scalar-relativistic, with the functionals in x2c-TZVPPall with added diffuse functions, and with no counterpoise correction. CCSD(T) is on restricted Hartree–Fock orbitals, with a frozen core and frozen natural orbitals, in x2c-TZVPPall, and MP2 adds the step to x2c-QZVPPall with diffuse functions, without extrapolating. Whatever the cluster leaves out, such as most of a molecule's binding by dispersion, stays the hybrid's. As a test of the cut, the change from r²SCAN+rVV10 to HSE06-D3(BJ) in the barrier differs by 0.01 eV between cluster and slab, or 4% of that value.", "zero_point_terms": "They are harmonic, from the vibrations of 9 atoms at and around the reacting bonds, with all the others held. Each is for r²SCAN+rVV10's own states, and needn't suit a method whose value is between others.", "warnings": "The optimiser's points go through the program's interface for dynamics, which can warn of a trajectory's energy whenever the search jumps to an unrelated structure. A real change of electronic state at a given structure shows against its single point, and is then listed as a doubt."}, "known_errors": ["This sort of step missed our check against measurements. Against 3 measured activation energies for an H atom to take hydrogen from silicon or diamond, with zero-point terms added and the lowest of our mechanisms for each, r²SCAN+rVV10 was off by 0.15 eV on average (131% of their mean size), and too low in each. Most of that error is diamond's, as silicon has almost no barrier.", "In 94 random steps of this kind, a second search with two to four times the tries found a path more than 0.1 eV lower, or one with no barrier, in 6, where barriers averaged 1.0 eV. Six slower ones hadn't ended, and neither search can find a mechanism that wasn't among its routes.", "On our structures, mostly of non-metals, VASP's single points repeated 133 of r²SCAN+rVV10's barriers to 0.008 eV on average (1% of their mean size), and 159 reaction energies to 0.012 eV (1%). A finer k-mesh moved such values by under 0.01 eV on average (under 1%), and by 0.17 eV at most.", "Energies are electronic ones, extrapolated to no smearing, with no zero-point, thermal or entropy terms and no spin–orbit coupling. They hold for this slab and coverage, and the slab's size wasn't varied for this case."], "reacting_bonds": {"site_and_mechanism": "the radical bonds to the H atom", "bonds_to_form": ["Ge91–H89"], "bonds_to_break": ["Ge5–H89"]}, "outcome": "One saddle was found on the path.", "values": [{"quantity": "barrier", "definition": "The energy of the saddle less that of intermediate 1.", "eV": {"r²SCAN+rVV10": 0.18, "CCSD(T) on a cluster": 0.29, "HSE06-D3(BJ)": 0.22, "rev-vdW-DF2": 0.15, "RPBE": 0.13, "ωB97M-V on a cluster": 0.33}, "agreement": "The slab's 3 methods with dispersion span 0.07 eV, or 39% of r²SCAN+rVV10's value.", "zero_point_term_to_add_eV": {"r²SCAN+rVV10": -0.04}}, {"quantity": "saddle's energy from the gas", "definition": "The energy of the saddle less that of the reactants apart. It's negative where the saddle lies below the gas's level.", "eV": {"r²SCAN+rVV10": 0.02, "CCSD(T) on a cluster": 0.07, "HSE06-D3(BJ)": -0.05, "rev-vdW-DF2": -0.01, "RPBE": 0.24, "ωB97M-V on a cluster": 0.09}, "agreement": "The slab's 3 methods with dispersion lie on both sides of zero, and span 0.07 eV.", "zero_point_term_to_add_eV": {"r²SCAN+rVV10": -0.01}}, {"quantity": "reverse barrier", "definition": "The energy of the saddle less that of the path's end.", "eV": {"r²SCAN+rVV10": 0.74, "CCSD(T) on a cluster": 0.83, "HSE06-D3(BJ)": 0.77, "rev-vdW-DF2": 0.8, "RPBE": 0.81, "ωB97M-V on a cluster": 0.86}, "agreement": "The slab's 3 methods with dispersion span 0.06 eV, or 8% of r²SCAN+rVV10's value.", "zero_point_term_to_add_eV": {"r²SCAN+rVV10": -0.08}}, {"quantity": "largest rise", "definition": "Each method's own largest rise from one state to a later one, between the reactants and the products, among the states that it calculated. In r²SCAN+rVV10 it's from intermediate 1 to the saddle.", "eV": {"r²SCAN+rVV10": 0.18, "CCSD(T) on a cluster": 0.29, "HSE06-D3(BJ)": 0.23, "rev-vdW-DF2": 0.15, "RPBE": 0.24, "ωB97M-V on a cluster": 0.33}, "agreement": "The slab's 3 methods with dispersion span 0.08 eV, or 44% of r²SCAN+rVV10's value.", "zero_point_term_to_add_eV": {"r²SCAN+rVV10": -0.04}}, {"quantity": "adsorption energy", "definition": "The energy of intermediate 1 less that of the reactants apart. It's negative where the gas binds, before it reacts. Only places near the reacting sites were searched.", "eV": {"r²SCAN+rVV10": -0.16, "CCSD(T) on a cluster": -0.22, "HSE06-D3(BJ)": -0.27, "rev-vdW-DF2": -0.16, "RPBE": 0.11, "ωB97M-V on a cluster": -0.23}, "agreement": "The slab's 3 methods with dispersion agree on the sign, and span 0.11 eV, or 69% of r²SCAN+rVV10's value. RPBE, without dispersion, has the opposite sign to r²SCAN+rVV10.", "zero_point_term_to_add_eV": {"r²SCAN+rVV10": 0.03}}, {"quantity": "reaction energy", "definition": "The energy of the products apart less that of the reactants apart. It's negative where the step releases energy. The surface after was relaxed from this path's end, and may not be in its lowest form.", "eV": {"r²SCAN+rVV10": -0.58, "CCSD(T) on a cluster": -0.58, "HSE06-D3(BJ)": -0.58, "rev-vdW-DF2": -0.68, "RPBE": -0.66, "ωB97M-V on a cluster": -0.58}, "agreement": "The slab's 3 methods with dispersion agree on the sign, and span 0.10 eV, or 17% of r²SCAN+rVV10's value. RPBE, without dispersion, has the same sign as r²SCAN+rVV10.", "zero_point_term_to_add_eV": {"r²SCAN+rVV10": 0.06}}, {"quantity": "reaction energy before anything leaves", "definition": "The energy of the path's end less that of the reactants apart.", "eV": {"r²SCAN+rVV10": -0.72, "CCSD(T) on a cluster": -0.77, "HSE06-D3(BJ)": -0.82, "rev-vdW-DF2": -0.81, "RPBE": -0.57, "ωB97M-V on a cluster": -0.77}, "agreement": "The slab's 3 methods with dispersion agree on the sign, and span 0.10 eV, or 14% of r²SCAN+rVV10's value. RPBE, without dispersion, has the same sign as r²SCAN+rVV10.", "zero_point_term_to_add_eV": {"r²SCAN+rVV10": 0.07}}, {"quantity": "desorption energy of what leaves", "definition": "The energy of the products apart less that of the path's end. It includes the surface's relaxation afterwards, and no barrier to it was searched for.", "eV": {"r²SCAN+rVV10": 0.13, "CCSD(T) on a cluster": 0.19, "HSE06-D3(BJ)": 0.23, "rev-vdW-DF2": 0.14, "RPBE": -0.09, "ωB97M-V on a cluster": 0.19}, "agreement": "The slab's 3 methods with dispersion agree on the sign, and span 0.10 eV, or 77% of r²SCAN+rVV10's value. RPBE, without dispersion, has the opposite sign to r²SCAN+rVV10.", "zero_point_term_to_add_eV": {"r²SCAN+rVV10": -0.01}}], "rate_constants": {"about": "log₁₀ of rates in s⁻¹ over one saddle at one site, by harmonic transition-state theory. Each takes its method's energies, and r²SCAN+rVV10's quantum vibrations of the atoms that the zero-point terms cover, with those under 50 cm⁻¹ raised to that. The spread is that of the methods with dispersion. It isn't the whole error, since tunnelling, other paths, anharmonic motion and the other atoms' entropy are left out. None is given where a barrier is too low for the theory, or from a molecule that the method binds by under 3kT. They haven't been checked against measurements, and aren't rates of growth or etching.", "tables": [{"of": "From the gas over the saddle. It's for a free site and an ideal gas at 1 Torr, and holds while adsorbed molecules mostly desorb again. None is given where they would mostly fill the site.", "rates": [{"celsius": 300, "log10_per_second": {"r²SCAN+rVV10": 3.4, "CCSD(T) on a cluster": 3.0, "HSE06-D3(BJ)": 4.0, "rev-vdW-DF2": 3.7, "RPBE": 1.5, "ωB97M-V on a cluster": 2.8}, "spread_in_decades": 1.2}, {"celsius": 400, "log10_per_second": {"r²SCAN+rVV10": 3.5, "CCSD(T) on a cluster": 3.2, "HSE06-D3(BJ)": 4.1, "rev-vdW-DF2": 3.8, "RPBE": 1.9, "ωB97M-V on a cluster": 3.0}, "spread_in_decades": 1.1}, {"celsius": 500, "log10_per_second": {"r²SCAN+rVV10": 3.7, "CCSD(T) on a cluster": 3.4, "HSE06-D3(BJ)": 4.1, "rev-vdW-DF2": 3.9, "RPBE": 2.2, "ωB97M-V on a cluster": 3.2}, "spread_in_decades": 0.9}]}, {"of": "From intermediate 1 over the saddle. The molecule can desorb instead, so this doesn't rank gases by how readily they react.", "rates": [{"celsius": 300, "log10_per_second": {"r²SCAN+rVV10": null, "CCSD(T) on a cluster": 11.1, "HSE06-D3(BJ)": 11.7, "rev-vdW-DF2": null, "RPBE": null, "ωB97M-V on a cluster": 10.7}}, {"celsius": 400, "log10_per_second": {"r²SCAN+rVV10": null, "CCSD(T) on a cluster": 11.4, "HSE06-D3(BJ)": 11.9, "rev-vdW-DF2": null, "RPBE": null, "ωB97M-V on a cluster": 11.1}}, {"celsius": 500, "log10_per_second": {"r²SCAN+rVV10": null, "CCSD(T) on a cluster": null, "HSE06-D3(BJ)": 12.1, "rev-vdW-DF2": null, "RPBE": null, "ωB97M-V on a cluster": 11.4}}]}, {"of": "Backwards from the path's end over the saddle. The molecule can desorb instead, so this doesn't rank gases by how readily they react.", "rates": [{"celsius": 300, "log10_per_second": {"r²SCAN+rVV10": null, "CCSD(T) on a cluster": 5.5, "HSE06-D3(BJ)": 6.1, "rev-vdW-DF2": null, "RPBE": null, "ωB97M-V on a cluster": 5.3}}, {"celsius": 400, "log10_per_second": {"r²SCAN+rVV10": null, "CCSD(T) on a cluster": 6.5, "HSE06-D3(BJ)": 7.0, "rev-vdW-DF2": null, "RPBE": null, "ωB97M-V on a cluster": 6.4}}, {"celsius": 500, "log10_per_second": {"r²SCAN+rVV10": null, "CCSD(T) on a cluster": null, "HSE06-D3(BJ)": 7.7, "rev-vdW-DF2": null, "RPBE": null, "ωB97M-V on a cluster": null}}]}]}, "notes": ["Where two minima follow each other on the path, the saddle between them wasn't located. They can differ in conformation or in bonding.", "In the potential, 10 of the 10 paths that were found reached the product with no saddle."], "states": {"about": "All of these are r²SCAN+rVV10's, unless a key names another method. An atom's number is its place in the cell, and a bonded neighbour is any atom within about 1.3 times the sum of the covalent radii, which at a saddle can be a mere contact. Energies count from the surface before the step, with any arriving gas far away. An imaginary wavenumber is from DFT's curvature along a direction that the optimiser's model gave, so its size is a lower limit. Stiff vibrations are the harmonic ones above 1300 cm⁻¹, of the atoms around the reacting bonds alone. Bader's charges are left out where their basins were doubtful, and on a slab with covalent bonds between like atoms, where their signs can mislead. Löwdin's are on another scale, and are too positive by the electrons that their orbitals miss, as their mean shows. Atoms' moments are Hirshfeld's. A slab's gap and edges are those of the whole thin slab at its k-points, surface states and underside included, so they aren't the material's own. Those points omit Γ, so they can overstate even the slab's gap, and serve only to compare states. Where a molecule has no bound empty level, its LUMO is a state of its box. The dipole is the whole cell's, and is positive where its positive end is on top.", "in_order": [{"state": "the surface before the step", "is": "a minimum", "lengths_Å": {"Ge5–H89": 1.54}, "stiff_vibrations_per_cm": [2036], "bonded_neighbours_Å": {"Ge5": "H89 1.54, Ge14 2.44, Ge18 2.44, Ge17 2.44", "H89": "Ge5 1.54"}, "loewdin_charges_e": {"Ge5": 0.1, "H89": -0.02, "mean of all atoms": 0.03}, "gap_eV": {"r²SCAN+rVV10": 1.32, "HSE06-D3(BJ)": 1.65}, "band_edges_from_the_vacuum_eV": {"r²SCAN+rVV10": {"highest_filled": -4.62, "lowest_empty": -3.3}, "HSE06-D3(BJ)": {"highest_filled": -4.78, "lowest_empty": -3.13}}, "dipole_e_Å": 0.01}, {"state": "the arriving gas", "is": "a molecule of GeH₃", "stiff_vibrations_per_cm": [2100, 2148, 2149], "bonded_neighbours_Å": {"Ge91": "H94 1.52, H92 1.53, H93 1.53"}, "loewdin_charges_e": {"Ge91": 0.27, "mean of all atoms": 0.04}, "moments_muB": {"molecule": 1.0, "Ge91": 0.84}, "homo_lumo_gap_eV": {"r²SCAN+rVV10": 2.31, "HSE06-D3(BJ)": 2.74}}, {"state": "the path's start", "is": "a minimum", "energy_eV": -0.13, "lengths_Å": {"Ge91–H89": 2.72, "Ge5–H89": 1.55}}, {"state": "intermediate 1", "is": "a minimum", "energy_eV": -0.16, "lengths_Å": {"Ge91–H89": 2.89, "Ge5–H89": 1.54}, "stiff_vibrations_per_cm": [2010, 2081, 2130, 2135], "bonded_neighbours_Å": {"Ge5": "H89 1.54, Ge18 2.44, Ge17 2.44, Ge14 2.44", "H89": "Ge5 1.54", "Ge91": "H94 1.53, H92 1.53, H93 1.53"}, "loewdin_charges_e": {"Ge5": 0.1, "H89": -0.03, "Ge91": 0.24, "mean of all atoms": 0.03}, "moments_muB": {"cell": 1.0, "Ge91": 0.79}, "gap_eV": {"r²SCAN+rVV10": 1.23, "HSE06-D3(BJ)": 1.57}, "dipole_e_Å": 0.0}, {"state": "the saddle", "is": "a saddle", "energy_eV": 0.02, "lengths_Å": {"Ge91–H89": 2.27, "Ge5–H89": 1.59}, "angles_deg": {"Ge5–H89–Ge91": 165}, "imaginary_wavenumber_per_cm": 568, "stiff_vibrations_per_cm": [1530, 2199, 2242, 2244], "bonded_neighbours_Å": {"Ge5": "H89 1.59, Ge18 2.44, Ge14 2.44, Ge17 2.44", "H89": "Ge5 1.59", "Ge91": "H93 1.50, H94 1.50, H92 1.50"}, "loewdin_charges_e": {"Ge5": 0.09, "H89": -0.04, "Ge91": 0.21, "mean of all atoms": 0.03}, "moments_muB": {"cell": 1.0, "Ge91": 0.7}, "gap_eV": {"r²SCAN+rVV10": 1.12, "HSE06-D3(BJ)": 1.42}, "dipole_e_Å": 0.03}, {"state": "the path's end", "is": "a minimum", "energy_eV": -0.72, "lengths_Å": {"Ge91–H89": 1.53, "Ge5–H89": 2.87}, "stiff_vibrations_per_cm": [2116, 2161, 2170, 2173], "bonded_neighbours_Å": {"Ge5": "Ge14 2.44, Ge18 2.44, Ge17 2.44", "H89": "Ge91 1.53", "Ge91": "H94 1.52, H92 1.52, H93 1.52, H89 1.53"}, "loewdin_charges_e": {"Ge5": 0.01, "H89": -0.07, "Ge91": 0.38, "mean of all atoms": 0.03}, "moments_muB": {"cell": 1.0, "Ge5": 0.5}, "gap_eV": {"r²SCAN+rVV10": 0.56, "HSE06-D3(BJ)": 0.88}, "dipole_e_Å": 0.01}, {"state": "the surface after the step", "is": "a minimum", "bonded_neighbours_Å": {"Ge5": "Ge14 2.44, Ge18 2.44, Ge17 2.44"}, "loewdin_charges_e": {"Ge5": 0.02, "mean of all atoms": 0.03}, "moments_muB": {"cell": 1.0, "Ge5": 0.53}, "gap_eV": {"r²SCAN+rVV10": 0.5, "HSE06-D3(BJ)": 0.82}, "band_edges_from_the_vacuum_eV": {"r²SCAN+rVV10": {"highest_filled": -4.66, "lowest_empty": -4.16}, "HSE06-D3(BJ)": {"highest_filled": -4.8, "lowest_empty": -3.98}}, "dipole_e_Å": -0.03}, {"state": "the leaving gas", "is": "a molecule of GeH₄", "lengths_Å": {"Ge91–H89": 1.52}, "stiff_vibrations_per_cm": [2164, 2174, 2175, 2175], "bonded_neighbours_Å": {"H89": "Ge91 1.52", "Ge91": "H94 1.52, H92 1.52, H89 1.52, H93 1.52"}, "loewdin_charges_e": {"H89": -0.04, "Ge91": 0.39, "mean of all atoms": 0.04}, "homo_lumo_gap_eV": {"r²SCAN+rVV10": 8.5, "HSE06-D3(BJ)": 8.66}}]}, "structures": {"about": "Positions in Å of the reacting groups and the atoms that hold them, with the vacuum along +z. The slab is periodic in its plane, so two bonded atoms may be printed a cell apart. The minima and saddles are r²SCAN+rVV10's.", "the path's start": "Ge5 2.01 5.76 18.08; Ge14 2.02 3.45 17.31; Ge17 0.01 6.92 17.31; Ge18 4.02 6.92 17.32; H89 2.00 5.77 19.63; Ge91 2.81 5.39 22.20; H92 3.96 6.07 21.46; H93 1.57 6.28 22.21; H94 2.51 4.02 21.59", "the saddle": "Ge5 2.01 5.77 18.10; Ge14 2.01 3.46 17.31; Ge17 0.01 6.92 17.32; Ge18 4.01 6.92 17.32; H89 2.07 5.72 19.69; Ge91 2.60 5.28 21.86; H92 3.96 5.87 21.60; H93 1.47 6.17 22.28; H94 2.35 3.83 21.56", "the path's end": "Ge5 2.01 5.76 18.13; Ge14 2.02 3.46 17.33; Ge17 0.02 6.91 17.32; Ge18 4.01 6.91 17.33; H89 3.32 4.93 20.54; Ge91 3.61 4.57 22.00; H92 5.09 4.78 22.28; H93 2.78 5.46 22.90; H94 3.24 3.12 22.24"}, "run_times": ["relaxations with the learned potential PET-MAD and D3(BJ) (90 atoms): 14 s on 8 vCPUs (Intel Xeon).", "search for the step's paths with the learned potential PET-MAD and D3(BJ) (94 atoms): 424 s on 16 vCPUs (AMD EPYC).", "r²SCAN+rVV10 relaxation in our DFT code, with the learned potential PET-MAD choosing the steps, 2 runs (89 to 90 atoms): 57 to 463 s each on 16 vCPUs (AMD EPYC).", "r²SCAN+rVV10 single point in our DFT code, with a search for lower electronic states, 6 runs (89 to 94 atoms): 137 to 269 s each on 16 vCPUs (AMD EPYC).", "r²SCAN+rVV10 relaxation of a molecule in our DFT code, with the learned potential PET-MAD choosing the steps, 2 runs (4 to 5 atoms): 17 to 30 s each on 8 vCPUs (AMD EPYC).", "r²SCAN+rVV10 single point of a molecule in our DFT code, with a search for lower electronic states, 2 runs (4 to 5 atoms): 21 to 22 s each on 8 vCPUs (AMD EPYC).", "r²SCAN+rVV10 search for saddles and their ends in our DFT code, with the learned potential PET-MAD choosing the steps (94 atoms): 2,838 s on 16 vCPUs (AMD EPYC).", "rev-vdW-DF2 single point of a molecule in our DFT code, with a search for lower electronic states, 2 runs (4 to 5 atoms): 13 to 15 s each on 8 vCPUs (AMD EPYC).", "RPBE single point of a molecule in our DFT code, with a search for lower electronic states, 2 runs (4 to 5 atoms): 7 to 9 s each on 8 vCPUs (AMD EPYC).", "HSE06-D3(BJ) single point of a molecule in our DFT code, with a search for lower electronic states, 2 runs (4 to 5 atoms): 12 to 15 s each on 8 vCPUs (AMD EPYC).", "rev-vdW-DF2 single point in our DFT code, with a search for lower electronic states (90 atoms): 99 s on 16 vCPUs (AMD EPYC).", "RPBE single point in our DFT code, with a search for lower electronic states (90 atoms): 69 s on 16 vCPUs (AMD EPYC).", "HSE06-D3(BJ) single point in our DFT code, with a search for lower electronic states (90 atoms): 29 s on one H200.", "rev-vdW-DF2 single points on 4 structures in our DFT code, with a search for lower electronic states (94 atoms): 552 s on 16 vCPUs (AMD EPYC).", "RPBE single points on 4 structures in our DFT code, with a search for lower electronic states (94 atoms): 523 s on 16 vCPUs (AMD EPYC).", "HSE06-D3(BJ) single points on 4 structures in our DFT code, with a search for lower electronic states (94 atoms): 100 s on one H200.", "r²SCAN+rVV10 force constants by finite differences in our DFT code, 5 runs (89 to 94 atoms): 369 to 1,853 s each on 16 vCPUs (AMD EPYC).", "r²SCAN+rVV10 force constants by finite differences in our DFT code, 2 runs (4 to 5 atoms): 57 to 95 s each on 8 vCPUs (AMD EPYC).", "single points of a molecule or a capped cluster in HSE06-D3(BJ), ωB97M-V, r²SCAN+rVV10, in a triple-zeta basis, in our DFT code, 7 runs (4 to 18 atoms): 3 to 20 s each on 8 vCPUs (AMD EPYC).", "CCSD(T) of a molecule or a capped cluster in a triple-zeta basis, with MP2 in a quadruple-zeta one, in our DFT code, 5 runs (13 to 18 atoms): 30 to 349 s each on 16 vCPUs (AMD EPYC).", "CCSD(T) of a molecule or a capped cluster in a triple-zeta basis, with MP2 in a quadruple-zeta one, in our DFT code, 2 runs (4 to 5 atoms): 5 s each on 8 vCPUs (AMD EPYC)."]}